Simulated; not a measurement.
{"formula": "Ag3Ge4Te8", "space_group": "C2/m", "property": "Bader charges", "method": {"name": "r²SCAN+rVV10, with Bader's analysis of the density", "program": "our DFT code", "known_error": "In our tests on over 100 crystals, our DFT code's and VASP's mean charges of an element differed by 0.01 e in the median, and by about 0.3 e at most, in perchlorates, where our DFT code's match a calculation with all the electrons."}, "notes": ["Sites are numbered by element in the order of the structure's list, and are given only where an element's atoms differ by 0.05 e or more.", "A Bader charge is not an oxidation state: in a salt it's usually smaller, and in an alloy it also counts how the atoms share the space.", "Our own script averages the atoms' charges, and gives any maximum of the density on a bond between two like atoms of a non-metal or metalloid to those atoms.", "Electrons between the atoms, as in an electride, count as an atom's unless the density has a maximum there.", "The values leave out spin–orbit coupling."], "structure": {"cell": {"a": 11.543, "b": 11.656, "c": 8.096, "beta": 134.5}, "sites": [["Ag", "2a", 0, 0, 0], ["Ag", "4f", 0.25, 0.25, 0.5], ["Ge", "2b", 0, 0.5, 0], ["Ge", "2d", 0, 0.5, 0.5], ["Ge", "4e", 0.25, 0.25, 0], ["Te", "4g", 0, 0.2521, 0], ["Te", "4h", 0, 0.2528, 0.5], ["Te", "4i", 0.2477, 0, -0.004], ["Te", "4i", 0.2548, 0, 0.5019]], "relaxed_in": "r²SCAN+rVV10", "starting_structure": "a calculated one from the Alexandria database"}, "values": {"mean_charges_e": {"Ag": 0.17, "Ge": 0.42, "Te": -0.28}, "charges_of_unlike_sites_e": {"Ge1": 0.42, "Ge2": 0.48, "Ge3": 0.4, "Te1": -0.27, "Te2": -0.27, "Te3": -0.32, "Te4": -0.24}, "mean_basin_volumes_Å3": {"Ag": 19.5, "Ge": 18.6, "Te": 31.9}}, "ground_state": {"method": "r²SCAN+rVV10", "program": "our DFT code", "energy_above_hull_meV_per_atom": 52, "magnetic_order": "none"}, "run_times": {"this_property": ["Our DFT code, r²SCAN+rVV10 single point with Bader charges (15 atoms, 6×6×6 k-mesh): 24 s on 16 vCPUs (Intel Xeon)."]}}